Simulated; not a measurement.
{"formula": "VPd5Pt6", "space_group": "Immm", "property": "relaxed structure and formation energy", "method": {"name": "r²SCAN", "program": "dft", "known_error": "On magnetic metals in our tests, it missed measured formation enthalpies by 0.08 eV per atom and volumes by 2% on average. Its competing phases and elements may have used any of our builds. Put on one zero, their energies agreed within 0.13 meV per atom in nine of ten, but about one magnetic run in fifty ended in another state."}, "notes": ["A learned potential took the relaxation's first steps, and DFT finished it. No distortion of lower symmetry was looked for, except any that an order of spins or orbitals brings, so the crystal may be unstable against one.", "The values with spin–orbit coupling rest on a further run, with no atom moved and the spins started along c. All the others leave it out.", "The hull is built from a list of measured and predicted phases of these elements, in the same method. Most of those were relaxed by a learned potential and then loosely by DFT, which in a few left the potential's cell as it was.", "In our tests the cohesive energies of 22 transition metals missed by 0.4 eV per atom on average, and a compound carries its elements' errors in proportion.", "The states at the Fermi level are averaged over about 0.1 eV.", "A label such as Pd1 counts that element's sites, in the structure's order.", "The formation energy is relative to bcc V, fcc Pd (ferromagnetic in r²SCAN, unlike the real metal; the moments lower that metal by about 10 meV per Pd atom) and fcc Pt."], "caution": "Some of these results are doubtful; see the notes after them.", "structure": {"cell": {"a": 3.874, "b": 7.855, "c": 11.719}, "sites": [["V", "2a", 0, 0, 0], ["Pd", "2d", 0.5, 0, 0.5], ["Pd", "4i", 0, 0, 0.3357], ["Pd", "4j", 0.5, 0, 0.1651], ["Pt", "4h", 0, 0.2623, 0.5], ["Pt", "8l", 0, 0.2446, 0.1641]], "relaxed_in": "r²SCAN", "before_relaxation": {"source": "a calculated one from the Alexandria database", "space_group": "Immm", "cell": {"a": 3.913, "b": 7.92, "c": 11.805}, "sites": [["V", "2a", 0, 0, 0], ["Pd", "2d", 0.5, 0, 0.5], ["Pd", "4i", 0, 0, 0.3358], ["Pd", "4j", 0.5, 0, 0.1648], ["Pt", "4h", 0, 0.2618, 0.5], ["Pt", "8l", 0, 0.2445, 0.1641]]}}, "values": {"formation_energy_eV_per_atom": -0.214, "energy_above_hull_meV_per_atom": 7, "cohesive_energy_eV_per_atom": 5.15, "band_gap_eV": 0.0, "states_at_fermi_level_per_eV_per_atom": 1.22, "unenhanced_sommerfeld_coefficient_mJ_per_K2_per_mol_of_atoms": 2.87, "density_g_per_cm3": 16.33, "volume_Å3_per_atom": 14.86, "magnetic_order": "ferromagnetic", "kind_of_order_is_decided_in_this_method": true, "net_moment_μB_per_formula_unit": 0.16, "formation_energy_with_spin_orbit_eV_per_atom": -0.21, "band_gap_with_spin_orbit_eV": 0.0, "states_at_fermi_level_with_spin_orbit_per_eV_per_atom": 1.25, "dimensions_of_bonding": 3, "is_polar": false, "nearest_neighbours_Å": {"Pd–Pt": 2.69, "V–Pt": 2.69, "Pd–Pd": 2.73}, "neighbours": {"V": "8 Pt (4 at 2.69 and 4 at 2.72 Å) and 4 Pd at 2.74 Å [cuboctahedron]", "Pd1": "4 Pd at 2.73 Å and 8 Pt (4 at 2.78 and 4 at 2.83 Å) [cuboctahedron]", "Pd2": "4 Pd (2 at 2.73 and 2 at 2.78 Å) and 8 Pt (2 at 2.78, 4 at 2.79 and 2 at 2.82 Å) [cuboctahedron]", "Pd3": "8 Pt (2 at 2.69, 4 at 2.73 and 2 at 2.83 Å), 2 V at 2.74 Å and 2 Pd at 2.78 Å [cuboctahedron]", "Pt1": "6 Pd (2 at 2.69, 2 at 2.82 and 2 at 2.83 Å), 2 V at 2.69 Å and 4 Pt at 2.73 Å [cuboctahedron]", "Pt2": "1 V at 2.72 Å, 7 Pd at 2.73 to 2.83 Å and 4 Pt (2 at 2.73 and 2 at 2.80 Å) [cuboctahedron]"}, "shortest_distances_of_other_pairs_Å": {"V–V": 3.87}, "lowest_mixture_of_other_formulas": [{"formula": "VPdPt6", "space_group": "P4/mmm", "share_of_atoms": 0.667, "formation_energy_eV_per_atom": -0.323, "structure_is_from": "Alexandria"}, {"formula": "Pd", "share_of_atoms": 0.333}], "energy_above_that_mixture_meV_per_atom": 2}, "notes_on_the_results": {"notes": ["The crystal lies 7 meV per atom above another structure of this formula, one built by analogy with a form of VNi₅Pt₆, in space group Cmmm. That structure has a formation energy of −0.221 eV per atom and 14.9 Å³ per atom, and is listed with 12 atoms in its primitive cell. On its own mesh of k-points, that structure's gap is zero in r²SCAN.", "The relaxed crystal is itself among the listed phases, one from Alexandria.", "DFT often gives a metal weak moments that the real one lacks, so this one's may not be real."]}, "run_times": {"relaxation_and_ground_state": ["The learned potential PET-OMat, first guess at the structure, which DFT may not use (12 atoms): 9 s on 4 vCPUs (AMD EPYC).", "r²SCAN single point, 3 runs (12 atoms): from 15 s (288 k-points, light settings) to 23 s (48 k-points, spin-polarised) on 4 vCPUs (AMD EPYC), summing to 59 s.", "r²SCAN single point, 15 runs (12 atoms): from 7 s (288 k-points, spin-polarised, light settings) to 60 s (540 k-points, spin-polarised) on 16 vCPUs, summing to 4.6 min.", "r²SCAN relaxation (12 atoms, 288 k-points, 5 steps): 13 s on 16 vCPUs (Intel Xeon).", "r²SCAN single point, 3 runs (24 atoms, spin-polarised, light settings): from 3.7 min to 6.1 min (both of those: 144 k-points) on 16 vCPUs (Intel Xeon), summing to 15 min.", "r²SCAN single point with band energies (12 atoms, 540 k-points, bands at 192 k-points, spin-polarised): 47 s on 16 vCPUs (Intel Xeon).", "r²SCAN single point with density of states (12 atoms, 128 k-points, 1,024-point k-mesh for the density of states, spin-polarised): 44 s on 16 vCPUs (Intel Xeon).", "r²SCAN+SOC single point with density of states (12 atoms, 128 k-points, 1,024-point k-mesh for the density of states): 2.0 min on 16 vCPUs (Intel Xeon).", "Together these used 6.3 vCPU-hours."]}}